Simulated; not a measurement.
{"formula": "Mg2Ge", "space_group": "Fm-3m", "property": "the electronic and static permittivities, Born charges and optical vibrations at Γ", "method": {"name": "the dielectric response, starting from the crystal as relaxed in r²SCAN0", "program": "our DFT code", "as_run": ["Our DFT code calculated the response to a field and the vibrations at Γ by perturbation theory in r²SCAN0, for the relaxed crystal."], "in_general": "Perturbation theory gives the electronic permittivity and, except in most magnets, the Born charges. Where it can't take the ground state's functional, another stands in. Harmonic vibrations give the ions' part. Against measurements, r²SCAN's electronic permittivity was typically 5% off (HSE06's 2%), at worst 31% high or 66% low, and the top frequency 3%. Across 120 crystals, r²SCAN's static permittivity was typically 4% off below 20, and 21% above. Our DFT code gives the electrons' response and force constants. A repeat uses VASP. Our own scripts take slopes where runs give only forces or Berry phases, impose symmetry and sum rules, find the modes, and apply Gonze and Lee's formulas."}, "notes": ["Our DFT code calculated the response to a field and the vibrations at Γ by perturbation theory in r²SCAN0, for the relaxed crystal."], "caution": "Some of these results are doubtful; see the notes after them.", "structure": {"cell": {"a": 6.35}, "sites": [["Mg", "8c", 0.25, 0.25, 0.25], ["Ge", "4a", 0, 0, 0]], "relaxed_in": "r²SCAN0", "starting_structure": "a measured one from the Crystallography Open Database"}, "values": {"electronic_permittivity": null, "static_permittivity": null, "refractive_index": null, "birefringence": null, "lowest_optical_vibration_at_Γ_in_cm⁻¹": null, "highest_vibration_at_Γ_without_the_longitudinal_shift_in_cm⁻¹": null, "highest_vibration_at_Γ_with_the_longitudinal_shift_in_cm⁻¹": null}, "notes_on_the_results": {"notes": ["This tool's values are printed only as calculated, and are too unsure to count as results. The response to a field didn't converge with the k-points of our usual mesh, nor with those of a finer one.", "Electronic permittivity ε∞, with the ions held: 11.26. Well below the gap and above the vibrations, the mean gives a refractive index of 3.356.", "Born charges in e, as means over directions: Mg +1.76, Ge −3.52.", "Static permittivity, with the ions free and the cell held: 17.7. The ions' part comes from the vibration at 224 cm⁻¹, whose kinetic energy is 60% Mg and 40% Ge.", "Optical vibrations at Γ, without the longitudinal shift, in cm⁻¹: 224* (×3), 267 (×3). Those marked * are infrared-active. The lowest one's kinetic energy is 60% Mg and 40% Ge, and the highest one's 100% Mg. With the field that a long polar wave brings, the highest frequency in any direction is 282 cm⁻¹, and that vibration's kinetic energy is 60% Mg and 40% Ge."], "on_the_method": {"caveats": ["This tool's values are printed only as calculated, and are too unsure to count as results."]}}, "run_times": {"this_calculation": ["Our DFT code, r²SCAN0 DFPT Γ-point phonons with their ground state (3 atoms, 6×6×6 k-mesh): 52 s on 16 vCPUs (Intel Xeon).", "Our DFT code, r²SCAN0 single point (3 atoms, 4×4×4 k-mesh): 8 s on 16 vCPUs (Intel Xeon).", "Our DFT code, r²SCAN0 DFPT permittivity and Born charges with their ground state, 2 runs (3 atoms): 10 s (4×4×4 k-mesh) and 2.3 min (7×7×7 k-mesh) on 16 vCPUs (Intel Xeon).", "Our DFT code, r²SCAN DFPT permittivity and Born charges with their ground state, 2 runs (3 atoms): 22 s (7×7×7 k-mesh) and 38 s (6×6×6 k-mesh, 8×8×8 k-mesh for the field's response in a reduced basis, 10×10×10 k-mesh for the sum of the electric susceptibility) on 4 vCPUs (Intel Xeon).", "Together these used 59 vCPU-minutes."]}}